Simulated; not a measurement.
{"formula": "La2Pd3CuGa4", "space_group": "P-4m2", "property": "electric field gradients and quadrupole couplings", "method": {"name": "r²SCAN", "program": "our DFT code", "known_error": "In our tests on 74 crystals, 83 quadrupole couplings of various elements lay typically 10% from the measured ones, and within 25% four times in five, though small ones can be far off."}, "notes": ["The gradients are for atoms at rest. Vzz is the tensor's principal value of largest size. A coupling is the size of eQVzz/h, for the isotope's tabulated quadrupole moment Q (Stone, IAEA, INDC(NDS)-0833, 2021). A site's number counts its element's sites in the structure's order."], "caution": "Some of these results are doubtful; see the notes after them.", "structure": {"cell": {"a": 4.4, "c": 10.001}, "sites": [["La", "2g", 0, 0.5, 0.2474], ["Pd", "1a", 0, 0, 0], ["Pd", "2g", 0, 0.5, 0.6296], ["Cu", "1b", 0.5, 0.5, 0], ["Ga", "1c", 0.5, 0.5, 0.5], ["Ga", "1d", 0, 0, 0.5], ["Ga", "2g", 0, 0.5, 0.8795]], "relaxed_in": "r²SCAN", "starting_structure": "a calculated one from the Alexandria database"}, "values": {"sites": {"La": {"Vzz_1e21_V_per_m2": 4.45, "asymmetry": 0.42, "isotope": "139La", "quadrupole_coupling_size_MHz": 22.2, "highest_NQR_line_MHz": 4.67}, "Pd1": {"Vzz_1e21_V_per_m2": 7.73, "asymmetry": 0.0, "isotope": "105Pd", "quadrupole_coupling_size_MHz": 123, "highest_NQR_line_MHz": 37.0}, "Pd2": {"Vzz_1e21_V_per_m2": -1.12, "asymmetry": 0.85, "isotope": "105Pd", "quadrupole_coupling_size_MHz": 17.9, "highest_NQR_line_MHz": 4.84}, "Cu": {"Vzz_1e21_V_per_m2": 1.42, "asymmetry": 0.0, "Vzz_axis": "along c", "isotope": "63Cu", "quadrupole_coupling_size_MHz": 7.57, "highest_NQR_line_MHz": 3.79}, "Ga1": {"Vzz_1e21_V_per_m2": -2.18, "asymmetry": 0.0, "isotope": "69Ga", "quadrupole_coupling_size_MHz": 9.01, "highest_NQR_line_MHz": 4.51}, "Ga2": {"Vzz_1e21_V_per_m2": -2.07, "asymmetry": 0.0, "isotope": "69Ga", "quadrupole_coupling_size_MHz": 8.57, "highest_NQR_line_MHz": 4.28}, "Ga3": {"Vzz_1e21_V_per_m2": -1.09, "asymmetry": 0.03, "isotope": "69Ga", "quadrupole_coupling_size_MHz": 4.5, "highest_NQR_line_MHz": 2.25}}}, "ground_state": {"method": "r²SCAN", "program": "our DFT code", "energy_above_hull_meV_per_atom": 13, "magnetic_order": "none"}, "notes_on_the_results": {"notes": ["At Cu, a coarser mesh of k-points changes the gradient by 15%.", "By Löwdin's projections, Cu's d orbitals hold 9.70 electrons, and dxy + dx²−y² − (dxz + dyz)/2 − dz² is 0.00, with z along the axis of Vzz. These counts move charge from anions to cations, so they compare only between sites with like neighbours, and to about 0.03 electron. A positive imbalance makes Vzz more positive, but uneven p orbitals, which aren't counted, often outweigh it.", "The gradient at Pd1 and Pd2 is what is left of large parts that cancel. In our repeats of gradients over 0.3 × 10²¹ V/m² that passed our other checks, our DFT code's and VASP's sizes differed by over a quarter at 3 of 36 sites of Pd and 12 of 55 of Pt.", "At La, Pd1, Pd2, Ga1, Ga2 and Ga3, a coarser mesh of k-points may change the gradient by up to a quarter, or by 0.04 × 10²¹ V/m² where it is small.", "Where the asymmetry is near 1, Vzz's sign and axis say little."]}, "run_times": {"this_property": ["Our DFT code, r²SCAN single point with electric field gradients (10 atoms, 2,028 k-points): 35 s on 16 vCPUs (AMD EPYC).", "Our DFT code, r²SCAN single point with electric field gradients (10 atoms, 968 k-points): 79 s on 4 vCPUs (AMD EPYC).", "Our DFT code, r²SCAN single point (10 atoms, 486 k-points): 46 s on 4 vCPUs (AMD EPYC).", "Together these used 18 vCPU-minutes."]}}